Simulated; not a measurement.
{"formula": "C6H3KN2O4", "space_group": "Cc", "property": "Seebeck coefficient against doping and temperature", "of": {"carriers": "electrons"}, "method": {"name": "Boltzmann equation at a constant relaxation time, on HSE06's bands with spin–orbit coupling, as our own script fitted them to its levels and r²SCAN's", "program": "The DFT code and BoltzTraP2 26.3.1", "known_error": "In our only tests with gaps over 1 eV in r²SCAN, on three oxides and TiCoSb, whose gaps reach 2.2 eV, it fell short of all 14 measured coefficients, typically by a third. Our checks add no k-points between the lines that a note describes, so a value can occasionally be off by several times what they show, above all where many bands cross near an edge, as in a supercell."}, "notes": ["Each mass is that of one parabolic band with as many electrons and the same conductivity or Seebeck coefficient.", "While one sign of carrier conducts, the coefficient depends on how the relaxation time changes with energy, and not on its length. The second set of values has scattering in proportion to the density of states, which in doped crystals missed measurements by more, nearly always falling short, and sometimes had the wrong sign.", "The highest power factor is sought among the dopings of 10¹⁷ to 10²¹ per cm³ that give the coefficient the carriers' own sign, and leave the Fermi level within 0.5 eV of the gap.", "Doping only moves the Fermi level in the static crystal's bands, which is crude at 10²¹ per cm³. Phonon drag and polarons are left out, and whether the crystal can be so doped or so heated isn't calculated.", "The remaining notes are on the crystal's structure and ground state.", "The gap in r²SCAN+rVV10 is typically 20 to 30% too narrow, by our tests."], "caution": "Some of these results are doubtful; see the notes after them.", "structure": {"cell": {"a": 4.207, "b": 12.348, "c": 13.736, "beta": 91.99}, "sites": [["K", "4a", 0, -0.0004, 0], ["C", "4a", -0.0008, 0.4406, 0.7489], ["C", "4a", 0.0984, 0.2716, 0.1069], ["C", "4a", 0.1803, 0.2838, 0.8161], ["C", "4a", 0.3156, 0.216, 0.1814], ["C", "4a", 0.3964, 0.2276, 0.8904], ["C", "4a", 0.4977, 0.2753, 0.2488], ["O", "4a", 0.0656, 0.2064, 0.4429], ["O", "4a", 0.0902, 0.3714, 0.1021], ["O", "4a", 0.4045, 0.128, 0.8956], ["O", "4a", 0.4308, 0.2942, 0.5544], ["N", "4a", 0.1784, 0.3919, 0.8177], ["N", "4a", 0.3193, 0.1078, 0.1801], ["H", "4a", -0.0001, 0.4718, 0.2488], ["H", "4a", 0.244, 0.2497, 0.4975], ["H", "4a", 0.4973, 0.363, 0.2487]], "relaxed_in": "r²SCAN+rVV10", "starting_structure": "a measured one from the Crystallography Open Database"}, "values": {"net_doping_per_cm3": [1e+18, 1e+19, 1e+20, 1e+21], "seebeck_coefficient_microvolt_per_K": {"300 K": [-623, -426, -234, -77], "600 K": [-705, -507, -310, -123], "900 K": [-741, -543, -345, -148]}, "seebeck_coefficient_with_scattering_by_density_of_states_microvolt_per_K": {"300 K": [-564, -367, -180, -58], "600 K": [-669, -471, -277, -117], "900 K": [-727, -528, -333, -153]}, "seebeck_coefficient_by_axis_microvolt_per_K": {"best conducting": {"300 K": [-630, -433, -242, -83], "600 K": [-715, -517, -320, -132], "900 K": [-751, -552, -354, -157]}, "second": {"300 K": [-616, -418, -225, -57], "600 K": [-681, -483, -284, -84], "900 K": [-706, -507, -308, -102]}, "third": {"300 K": [-567, -369, -173, 10], "600 K": [-625, -426, -227, -26], "900 K": [-656, -458, -258, null]}}, "conductivity_over_relaxation_time_1e18_per_ohm_m_s": {"300 K": [0.014, 0.14, 1.3, 11], "600 K": [0.012, 0.12, 1.1, 10], "900 K": [0.01, 0.1, 1.0, 9.3]}, "conductivity_over_relaxation_time_by_axis_1e18_per_ohm_m_s": {"best conducting": {"300 K": [0.03, 0.3, 2.9, 27], "600 K": [0.027, 0.27, 2.7, 25], "900 K": [0.025, 0.25, 2.5, 24]}, "second": {"300 K": [0.0084, 0.084, 0.81, 6.0], "600 K": [0.0064, 0.064, 0.62, 4.7], "900 K": [0.0049, 0.049, 0.48, 3.7]}, "third": {"300 K": [0.0027, 0.026, 0.23, 0.7], "600 K": [0.0013, 0.013, 0.12, 0.54], "900 K": [0.00078, 0.0077, 0.073, null]}}, "fermi_level_above_the_conduction_band_bottom_eV": {"300 K": [-0.12, -0.06, 0.0, 0.12], "600 K": [-0.3, -0.18, -0.06, 0.1], "900 K": [-0.5, -0.32, -0.14, 0.08]}, "conductivity_mass_in_electron_masses": {"300 K": [2.1, 2.1, 2.1, 2.5], "600 K": [2.4, 2.4, 2.5, 2.8], "900 K": [2.7, 2.7, 2.8, 3.0]}, "seebeck_mass_in_electron_masses": {"300 K": [2.7, 2.7, 2.8, 2.7], "600 K": [2.6, 2.6, 2.6, 2.3], "900 K": [2.3, 2.3, 2.2, 2.0]}, "highest_power_factor_over_relaxation_time_1e10_W_per_m_K2_s": {"300 K": 8.8, "600 K": 17, "900 K": 21}, "doping_at_that_power_factor_per_cm3": {"300 K": 3e+20, "600 K": 5e+20, "900 K": 7e+20}, "seebeck_coefficient_at_that_power_factor_microvolt_per_K": {"300 K": -146, "600 K": -171, "900 K": -181}, "gap_of_these_bands_eV": 3.87}, "ground_state": {"method": "r²SCAN+rVV10", "program": "dft", "energy_above_hull_meV_per_atom": 185, "magnetic_order": "none"}, "notes_on_the_results": {"notes": ["The bands are r²SCAN's, corrected by a fit to HSE06's own levels at 36 k-points. Near the edges the fit misses a point that is left out of it by about 6 meV, on average.", "The bands have a gap of 3.87 eV, against a gap of 2.66 eV in r²SCAN with spin–orbit coupling.", "The sums count the calculated bands' states within 1.2 eV of the band edges, with BoltzTraP2's limit on the Fermi function's argument (fd._FD_XMAX) set to 60. For the second set, our script finds the mean squared velocity at each energy in bins of 0.005 meV, on up to eight randomly shifted k-meshes.", "BoltzTraP2 interpolated the bands from 682 k-points that symmetry leaves distinct, and misses further points near the edges by about 1 meV. The crystal's lattice planes lie up to 13.7 Å apart, so each k-point near a band edge was put on a line of 16 across the zone, at right angles to those planes. As a check, the sums were repeated with lines of half as many, and with a Fourier series that is smoother from one line to the next, each time with other random shifts. That changes the given tables of Seebeck coefficients and conductivities by 5% or less, with a coefficient's size taken as at least 86 μV/K and at most 500. The values along an axis are null wherever it conducts under 2% as well as the best, since the fit's errors of a few meV can exceed the bands' own dispersion along it.", "The values without an axis are for grains of all orientations side by side. In so low a symmetry the axes are the conductivity's principal ones, which are found anew at each doping and temperature. It can conduct under 5% as well along the third as it does at best, so the coefficient there is of little use."]}, "run_times": {"this_property": ["r²SCAN single point (32 atoms, 24 k-points): 18 s on 4 vCPUs (AMD EPYC).", "r²SCAN single point (32 atoms, 108 k-points): 16 s on 16 vCPUs (AMD EPYC).", "r²SCAN single point with band energies, 2 runs (32 atoms, 24 k-points): 13 s (bands at 30 k-points) and 18 s (bands at 64 k-points) on 16 vCPUs (AMD EPYC).", "r²SCAN+SOC single point with band energies, 5 runs (32 atoms, 24 k-points): from 20 s (bands at 7 k-points) to 95 s (bands at 107 k-points) on 16 vCPUs (AMD EPYC), summing to 3.5 min.", "Gaussian-process model of a hybrid's correction to the bands, 3 runs: 1 to 2 s each on 4 vCPUs (Intel Xeon), summing to 4 s.", "HSE06+SOC single point with band energies, 2 runs (32 atoms, 12 k-points, light settings): 4.5 min (bands at 12 k-points) and 6.7 min (bands at 18 k-points) on 16 vCPUs (AMD EPYC).", "r²SCAN+SOC single point with band energies, 6 runs (32 atoms, 24 k-points): from 2.8 min (bands at 93 k-points) to 4.8 min (bands at 94 k-points) on 16 vCPUs (Intel Xeon), summing to 20 min.", "BoltzTraP2, band interpolation and Boltzmann transport, 3 runs (32 atoms, 32 bands): from 45 s (343 irreducible k-points) to 53 s (682 irreducible k-points) on 4 vCPUs (AMD EPYC), summing to 2.5 min.", "Together these used 9.8 vCPU-hours."]}}